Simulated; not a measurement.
{"material": "amorphous SiO₂/largely crystalline HfO₂ with an oxide layer of 75% Dy and 25% Ce", "family": "dipole layers between amorphous silica and largely crystalline hafnia", "design": {"dopant": "Ce", "codopant": "Dy", "share": 75}, "added_cations_1e14_per_cm2": {"Ce": 1.81, "Dy": 5.44}, "method": "Learned potentials made this structure. NEP89 quenched the two films, and PET-MAD relaxed them, and then, with every mass set to 25 u, melted the middle of the stack at 5000 K, held it at 3200 K for 4.5 ps, cooled it to 1400 K in 9 ps and then to 100 K, and relaxed it. r²SCAN in our DFT code at 500 eV (PAW, Γ point, dipole correction) then relaxed it for up to 12 steps, towards 0.12 eV/Å. Atoms tagged 0 stayed where the potentials put them, and those tagged 2 moved as one body. The undoped stacks' and crystalline oxides' values were calculated beforehand in our DFT code, with the same PAW files. A threshold shift is the vacuum step of a blank, which is the same stack with a layer of HfO₂, less this stack's. The learned potential is poor for open 4f shells, so it melted Y in place of Dy, and only the DFT relaxation tells the two apart. There Dy is trivalent, with its 4f electrons held in the core, so their levels are left out of the gap.", "check_against_measurements": "This method missed its check: for six elements, differences between mean shifts were 0.32 V off, where 0.25 was allowed and predicting no change gives 0.44. That supports a large change's direction, and not its size. The other quantities are unchecked. No measured shift was compared for Ce. Measured with Dy alone, in other stacks: about −0.25 V from a 1 nm cap, of which an unknown share reached the interface (Van Elshocht et al., Journal of Vacuum Science and Technology B 27, 209, 2009).", "limits": "There is no silicon channel, gate metal or fixed charge, and the layer was put at the interface by hand. The potentials have no explicit long-range electrostatics. PET-MAD's energies favour large dipoles more than r²SCAN's do, so it probably exaggerates differences between layers. The slab's free faces can set its gap. The melt's height is fixed by an assumed volume for each oxide, which the added thickness mostly repeats.", "note": "This is one small glass. Its step scatters from glass to glass by 0.6 to 1.2 V, depending on the layer, so only the mean of many is a prediction. A state's shares are as our DFT code divides it among the atoms, and another division would give other shares.", "caution": "Some of these results are doubtful; see the notes after them.", "zero_of_the_shifts": "The blank only adds HfO₂ to HfO₂, which should shift nothing, yet its vacuum step lies 0.26 ± 0.05 V from that of the stack with no layer, for an unknown cause. So the zero of these shifts is unsure by about that much, and those from the blank were mostly more negative than the measured ones.", "threshold_shift_of_all_cells_V": {"mean": -0.515, "standard_error": 0.065, "cells": 123, "mean_from_the_stack_with_no_layer": -0.246}, "r2SCAN": {"vacuum_step_hafnia_less_silica_eV": 0.157, "slab_gap_eV": 0.683, "highest_filled_state_shares": {"O": 0.96, "Si": 0.0, "Hf": 0.04, "Dy": 0.0, "Ce": 0.0}, "lowest_empty_state_shares": {"O": 0.04, "Si": 0.0, "Hf": 0.0, "Dy": 0.0, "Ce": 0.96}, "threshold_shift_V": -1.801, "largest_force_left_eV_per_angstrom": 0.083, "dopants": {"Ce": {"effective_coordination_number": 4.4, "oxygen_bond_angstrom": 2.214, "share_of_its_oxygens_on_Si": 0.64, "share_of_its_oxygens_on_Hf": 0.45}, "Dy": {"effective_coordination_number": 5.25, "oxygen_bond_angstrom": 2.255, "share_of_its_oxygens_on_Si": 0.62, "share_of_its_oxygens_on_Hf": 0.31}}, "Si_O_Si_bridges": 39, "oxygens_on_one_Si": 18, "O_O_bonds": 0}, "structure_from_the_learned_potentials": {"cell_angstrom": [10.5, 10.5, 29.0], "elements": "O Si Si O O Si Si O O Si O O Si O O O O O Si O O O O O O O O O Si O O Si O O O Si Si O O O Si O O O Si O O Si O O Si Si Si O Si O O O O Si O O Si Si Si O Si Si O O O O O O Hf O Hf Hf O O O O Hf Hf O Hf O O O O O O Hf Hf O O Hf Hf O O Hf O O Hf Hf O O O O Hf Hf O O Hf O O Hf O O O O O Hf O O Hf O Hf O Hf O O O O Hf O O O Hf O O O O Hf O Dy O O Dy O O O Dy O Dy O Dy O Dy Ce O Ce O O O", "tags": "011101000001011010001111010101010000000011110111101000111001010111011001112211222121221112221211221122122221111211211122121212111222221211221121111111111111111111111", "positions_angstrom": [[0.079, 10.281, 7.566], [5.232, 1.485, 10.863], [6.79, 6.454, 10.383], [0.71, 3.494, 9.679], [1.404, 2.57, 7.362], [6.969, 3.54, 9.031], [5.028, 10.358, 6.93], [2.867, 2.865, 5.252], [10.083, 4.404, 7.585], [9.795, 4.608, 5.974], [2.537, 8.238, 8.334], [3.666, 1.345, 10.559], [1.362, 2.436, 5.74], [1.385, 6.801, 10.216], [5.248, 2.686, 14.905], [9.0, 10.304, 5.406], [8.259, 6.719, 10.976], [5.268, 10.115, 8.509], [1.043, 3.939, 8.162], [8.203, 4.44, 5.623], [8.156, 9.555, 9.257], [3.864, 9.243, 13.73], [10.169, 2.741, 11.824], [0.488, 9.26, 9.773], [4.459, 1.349, 6.626], [6.151, 0.082, 10.75], [0.972, 0.906, 5.35], [3.186, 9.214, 11.093], [0.024, 10.211, 5.928], [7.548, 1.627, 14.045], [4.045, 9.175, 6.397], [6.323, 2.633, 13.626], [6.815, 3.069, 7.406], [0.403, 8.743, 5.407], [2.076, 5.134, 7.767], [9.358, 0.05, 8.618], [3.682, 5.298, 7.989], [0.218, 3.483, 5.213], [10.279, 6.094, 5.524], [7.656, 1.917, 5.287], [2.725, 8.954, 12.641], [1.012, 5.006, 12.31], [5.674, 6.402, 11.575], [1.914, 2.558, 13.248], [0.621, 7.326, 6.147], [2.447, 7.284, 12.521], [6.739, 4.091, 13.211], [6.52, 9.58, 9.524], [6.171, 7.927, 9.681], [2.228, 7.192, 5.936], [1.104, 6.548, 11.853], [4.264, 2.882, 6.098], [7.805, 0.562, 6.152], [8.265, 0.832, 7.697], [9.858, 2.721, 10.232], [3.924, 5.428, 9.54], [6.776, 5.174, 9.34], [6.435, 10.212, 6.148], [4.238, 3.925, 7.355], [5.549, 5.469, 16.607], [4.31, 6.599, 7.235], [10.376, 7.446, 12.299], [3.308, 7.849, 6.945], [0.626, 3.515, 12.975], [1.036, 7.957, 9.037], [9.993, 1.134, 9.749], [7.058, 3.302, 5.835], [8.752, 7.409, 12.421], [2.752, 5.251, 17.656], [5.545, 3.432, 5.218], [0.199, 7.421, 7.732], [5.955, 2.619, 9.899], [9.699, 7.231, 20.146], [7.146, 9.329, 19.12], [4.128, 3.734, 22.261], [0.246, 3.737, 23.735], [5.358, 9.04, 19.655], [3.228, 3.502, 18.38], [5.543, 5.489, 21.778], [3.013, 5.484, 21.973], [2.687, 0.233, 23.784], [5.164, 6.562, 17.802], [6.791, 1.984, 23.361], [0.264, 5.489, 19.618], [8.265, 5.485, 21.973], [6.792, 8.983, 23.361], [6.181, 8.176, 14.959], [9.83, 9.351, 17.915], [9.712, 1.921, 18.002], [7.937, 7.233, 23.785], [5.496, 3.737, 23.733], [5.54, 1.987, 21.776], [6.104, 1.946, 16.724], [1.542, 8.982, 23.363], [10.274, 3.664, 14.36], [9.565, 3.625, 20.133], [1.542, 5.483, 23.364], [4.129, 7.235, 22.262], [9.546, 0.265, 20.147], [2.838, 7.776, 16.048], [1.542, 1.984, 23.361], [0.246, 0.237, 23.734], [1.581, 7.003, 19.372], [9.379, 3.734, 22.261], [9.378, 7.236, 22.261], [0.245, 7.239, 23.737], [0.291, 1.988, 21.778], [4.668, 5.638, 15.296], [1.86, 9.009, 18.064], [4.525, 8.886, 15.668], [5.472, 5.418, 19.613], [3.014, 8.983, 21.973], [5.353, 4.105, 17.53], [3.058, 7.201, 17.937], [7.937, 0.233, 23.784], [1.577, 3.825, 19.679], [8.364, 0.213, 18.455], [4.294, 3.883, 20.048], [2.687, 7.231, 23.786], [3.014, 1.986, 21.972], [7.077, 5.761, 16.094], [8.264, 8.985, 21.973], [2.977, 0.248, 18.313], [2.688, 3.734, 23.787], [7.613, 0.508, 16.558], [9.378, 0.235, 22.26], [4.213, 0.096, 20.009], [8.296, 3.562, 18.485], [7.299, 5.033, 19.364], [4.127, 0.235, 22.26], [5.495, 0.239, 23.734], [0.293, 5.489, 21.779], [8.264, 1.986, 21.971], [5.495, 7.238, 23.737], [0.401, 8.899, 19.588], [0.292, 8.988, 21.777], [1.55, 0.221, 19.82], [10.337, 7.101, 15.741], [6.792, 5.483, 23.363], [5.542, 8.988, 21.778], [4.439, 7.232, 20.065], [2.559, 0.142, 15.949], [7.938, 3.733, 23.786], [0.514, 1.998, 19.621], [8.391, 6.383, 13.629], [3.955, 7.271, 10.477], [4.414, 9.12, 17.802], [5.262, 0.262, 15.489], [6.174, 6.09, 13.828], [7.081, 1.924, 18.646], [1.623, 10.106, 12.858], [4.333, 1.75, 17.673], [9.338, 1.892, 15.54], [8.097, 8.827, 12.664], [7.572, 9.89, 14.49], [9.728, 10.334, 15.063], [0.698, 9.076, 16.078], [1.902, 1.977, 18.046], [1.732, 0.422, 10.795], [3.402, 1.235, 14.392], [9.779, 5.003, 17.873], [9.223, 5.514, 15.664], [7.876, 3.27, 16.467], [5.369, 1.858, 12.478], [8.47, 3.26, 9.65]]}, "structure_after_r2SCAN": {"cell_angstrom": [10.5, 10.5, 29.0], "elements": "O Si Si O O Si Si O O Si O O Si O O O O O Si O O O O O O O O O Si O O Si O O O Si Si O O O Si O O O Si O O Si O O Si Si Si O Si O O O O Si O O Si Si Si O Si Si O O O O O O Hf O Hf Hf O O O O Hf Hf O Hf O O O O O O Hf Hf O O Hf Hf O O Hf O O Hf Hf O O O O Hf Hf O O Hf O O Hf O O O O O Hf O O Hf O Hf O Hf O O O O Hf O O O Hf O O O O Hf O Dy O O Dy O O O Dy O Dy O Dy O Dy Ce O Ce O O O", "tags": "011101000001011010001111010101010000000011110111101000111001010111011001112211222121221112221211221122122221111211211122121212111222221211221121111111111111111111111", "positions_angstrom": [[0.079, 10.281, 7.566], [5.14, 1.454, 10.725], [6.783, 6.458, 10.237], [0.686, 3.49, 9.669], [1.404, 2.57, 7.362], [6.925, 3.54, 9.001], [5.028, 10.358, 6.93], [2.867, 2.865, 5.252], [10.083, 4.404, 7.585], [9.795, 4.608, 5.974], [2.537, 8.238, 8.334], [3.588, 1.308, 10.38], [1.362, 2.436, 5.74], [1.354, 6.797, 10.154], [5.151, 2.703, 14.65], [9.0, 10.304, 5.406], [8.28, 6.664, 10.771], [5.268, 10.115, 8.509], [1.043, 3.939, 8.162], [8.203, 4.44, 5.623], [8.152, 9.566, 9.253], [3.864, 9.325, 13.435], [10.059, 2.783, 11.779], [0.41, 9.281, 9.729], [4.459, 1.349, 6.626], [6.099, 0.068, 10.726], [0.972, 0.906, 5.35], [3.005, 9.226, 10.911], [0.024, 10.211, 5.928], [7.45, 1.632, 13.743], [4.045, 9.175, 6.397], [6.233, 2.652, 13.383], [6.815, 3.069, 7.406], [0.403, 8.743, 5.407], [2.076, 5.134, 7.767], [9.358, 0.05, 8.618], [3.682, 5.298, 7.989], [0.218, 3.483, 5.213], [10.279, 6.094, 5.524], [7.656, 1.917, 5.287], [2.635, 8.978, 12.48], [0.986, 5.01, 12.24], [5.67, 6.444, 11.421], [1.86, 2.53, 13.026], [0.621, 7.326, 6.147], [2.416, 7.304, 12.43], [6.66, 4.093, 12.934], [6.524, 9.577, 9.506], [6.174, 7.93, 9.554], [2.228, 7.192, 5.936], [1.08, 6.549, 11.784], [4.264, 2.882, 6.098], [7.805, 0.562, 6.152], [8.265, 0.832, 7.697], [9.803, 2.751, 10.192], [3.896, 5.436, 9.538], [6.711, 5.17, 9.216], [6.435, 10.212, 6.148], [4.238, 3.925, 7.355], [5.367, 5.386, 16.276], [4.31, 6.599, 7.235], [10.34, 7.454, 12.19], [3.308, 7.849, 6.945], [0.584, 3.518, 12.877], [1.018, 7.981, 9.027], [9.966, 1.169, 9.716], [7.058, 3.302, 5.835], [8.713, 7.384, 12.217], [2.55, 5.176, 17.241], [5.545, 3.432, 5.218], [0.199, 7.421, 7.732], [5.9, 2.59, 9.811], [9.474, 7.162, 19.752], [6.924, 9.251, 18.732], [3.883, 3.652, 21.88], [0.001, 3.655, 23.354], [5.149, 8.956, 19.311], [2.979, 3.439, 18.011], [5.298, 5.407, 21.397], [2.768, 5.402, 21.592], [2.443, 0.15, 23.403], [4.952, 6.497, 17.434], [6.546, 1.901, 22.98], [0.053, 5.428, 19.281], [8.02, 5.402, 21.592], [6.547, 8.9, 22.98], [6.073, 8.161, 14.685], [9.65, 9.294, 17.534], [9.491, 1.856, 17.643], [7.692, 7.15, 23.404], [5.252, 3.655, 23.352], [5.296, 1.905, 21.395], [5.944, 1.903, 16.463], [1.298, 8.899, 22.982], [10.246, 3.643, 14.259], [9.348, 3.547, 19.765], [1.297, 5.401, 22.983], [3.884, 7.152, 21.881], [9.333, 0.183, 19.768], [2.719, 7.736, 15.665], [1.297, 1.901, 22.98], [0.001, 0.154, 23.354], [1.362, 6.918, 18.99], [9.134, 3.652, 21.88], [9.133, 7.153, 21.88], [0.001, 7.156, 23.356], [0.046, 1.906, 21.397], [4.524, 5.543, 14.937], [1.672, 8.929, 17.702], [4.399, 8.844, 15.387], [5.243, 5.34, 19.256], [2.77, 8.901, 21.592], [5.163, 4.035, 17.207], [2.859, 7.12, 17.571], [7.693, 0.15, 23.403], [1.349, 3.754, 19.294], [8.172, 0.11, 18.102], [4.047, 3.816, 19.664], [2.442, 7.148, 23.405], [2.769, 1.903, 21.591], [6.907, 5.697, 15.808], [8.019, 8.902, 21.592], [2.771, 0.178, 17.967], [2.443, 3.651, 23.406], [7.457, 0.471, 16.217], [9.133, 0.152, 21.879], [4.008, 0.02, 19.633], [8.073, 3.504, 18.171], [7.076, 4.982, 19.017], [3.882, 0.152, 21.879], [5.251, 0.156, 23.353], [0.048, 5.406, 21.398], [8.019, 1.903, 21.59], [5.25, 7.155, 23.356], [0.198, 8.814, 19.222], [0.048, 8.905, 21.396], [1.338, 0.147, 19.455], [10.28, 7.047, 15.458], [6.548, 5.401, 22.982], [5.298, 8.905, 21.397], [4.181, 7.157, 19.666], [2.445, 0.058, 15.636], [7.693, 3.651, 23.405], [0.293, 1.916, 19.26], [8.327, 6.362, 13.413], [3.956, 7.33, 10.376], [4.226, 9.064, 17.46], [5.142, 0.249, 15.189], [6.101, 6.095, 13.601], [6.876, 1.849, 18.334], [1.52, 10.103, 12.75], [4.083, 1.71, 17.249], [9.192, 1.843, 15.308], [7.991, 8.777, 12.375], [7.424, 9.904, 14.155], [9.545, 10.295, 14.734], [0.536, 9.044, 15.721], [1.665, 1.894, 17.67], [1.63, 0.487, 10.727], [3.369, 1.248, 14.206], [9.562, 4.93, 17.534], [9.086, 5.487, 15.425], [7.674, 3.216, 16.15], [5.209, 1.864, 12.316], [8.418, 3.284, 9.622]]}, "notes_on_the_results": {"known_limit": "Where our DFT code holds a lanthanide's 4f shell in the core, it uses pslibrary's PAW files with an added f projector. That projector was set by agreement with VASP, so a repeat in VASP isn't wholly independent. "}, "run_times": ["melt and quench of 2 cells with the learned potential PET-MAD, 64 runs (165 atoms): 2,135 to 6,013 s each on 4 vCPUs (AMD EPYC, Intel Xeon).", "r²SCAN relaxation in our DFT code, 128 runs (165 atoms): 300 to 4,334 s each on 16 vCPUs (AMD EPYC, Intel Xeon).", "HSE06 single point in our DFT code, 4 runs (165 atoms): 596 to 1,143 s each on 16 vCPUs (AMD EPYC, Intel Xeon)."]}